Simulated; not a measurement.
{"material": "amorphous SiO₂/largely crystalline HfO₂ with an oxide layer of 75% Sn and 25% Nb", "family": "dipole layers between amorphous silica and largely crystalline hafnia", "design": {"dopant": "Sn", "codopant": "Nb", "share": 25}, "added_cations_1e14_per_cm2": {"Nb": 1.81, "Sn": 5.44}, "method": "Learned potentials made this structure. NEP89 quenched the two films, and PET-MAD relaxed them, and then, with every mass set to 25 u, melted the middle of the stack at 5000 K, held it at 3200 K for 4.5 ps, cooled it to 1400 K in 9 ps and then to 100 K, and relaxed it. r²SCAN at 500 eV (PAW, Γ point, dipole correction) then relaxed it for up to 12 steps, towards 0.12 eV/Å. Atoms tagged 0 stayed where the potentials put them, and those tagged 2 moved as one body. The undoped stacks' and crystalline oxides' values were calculated beforehand in the DFT code, with the same PAW files. A threshold shift is the vacuum step of a blank, which is the same stack with a layer of HfO₂, less this stack's.", "check_against_measurements": "This method missed its check: for six elements, differences between mean shifts were 0.32 V off, where 0.25 was allowed and predicting no change gives 0.44. That supports a large change's direction, and not its size. The other quantities are unchecked. No measured shift was compared for Nb. No measured shift was compared for Sn.", "limits": "There is no silicon channel, gate metal or fixed charge, and the layer was put at the interface by hand. The potentials have no explicit long-range electrostatics. PET-MAD's energies favour large dipoles more than r²SCAN's do, so it probably exaggerates differences between layers. The slab's free faces can set its gap. The melt's height is fixed by an assumed volume for each oxide, which the added thickness mostly repeats.", "note": "This is one small glass. Its step scatters from glass to glass by 0.6 to 1.2 V, depending on the layer, so only the mean of many is a prediction. A state's shares are as the DFT code divides it among the atoms, and another division would give other shares.", "zero_of_the_shifts": "The blank only adds HfO₂ to HfO₂, which should shift nothing, yet its vacuum step lies 0.26 ± 0.05 V from that of the stack with no layer, for an unknown cause. So the zero of these shifts is unsure by about that much, and those from the blank were mostly more negative than the measured ones. This layer's mean shift is negative from the blank and positive from the stack with no layer, so the calculation doesn't show which way it moves a threshold.", "threshold_shift_of_all_cells_V": {"mean": -0.129, "standard_error": 0.076, "cells": 112, "mean_from_the_stack_with_no_layer": 0.129}, "r2SCAN": {"vacuum_step_hafnia_less_silica_eV": -1.052, "slab_gap_eV": 2.798, "highest_filled_state_shares": {"O": 0.96, "Si": 0.0, "Hf": 0.02, "Nb": 0.0, "Sn": 0.02}, "lowest_empty_state_shares": {"O": 0.56, "Si": 0.04, "Hf": 0.03, "Nb": 0.04, "Sn": 0.34}, "threshold_shift_V": 0.599, "largest_force_left_eV_per_angstrom": 0.951, "dopants": {"Nb": {"effective_coordination_number": 4.81, "oxygen_bond_angstrom": 1.931, "share_of_its_oxygens_on_Si": 0.2, "share_of_its_oxygens_on_Hf": 0.5}, "Sn": {"effective_coordination_number": 5.06, "oxygen_bond_angstrom": 2.038, "share_of_its_oxygens_on_Si": 0.31, "share_of_its_oxygens_on_Hf": 0.54}}, "Si_O_Si_bridges": 43, "oxygens_on_one_Si": 10, "O_O_bonds": 0}, "structure_from_the_learned_potentials": {"cell_angstrom": [10.5, 10.5, 30.0], "elements": "O O Si Si Si O O O Si O O Si O O Si O Si O Si Si O O O O O Si O Si O O O O Si O Si Si O O Si O O O O Si O O O O O O Si O O Si O O O O O O Si O Si O Si Si O O O Si Si O O O O O O O Hf O O Hf O Hf O Hf Hf O Hf O Hf Hf O O Hf O O O Hf O O O O O O Hf O O Hf O O Hf O O Hf O Hf O Hf O Hf Hf Hf O Hf O Hf O O O Hf O O O O O O O O O Hf O O Hf Nb O O O O O O O Sn O O O Sn O Nb O Sn Sn O O O O Sn O Sn", "tags": "1110001110011001101110100001111000000010001001111010111100111110101110002211112111212211122112112221222112211121111121111221221112121211221111121111111111111111111111111", "positions_angstrom": [[5.665, 8.408, 10.073], [9.883, 0.385, 10.948], [1.368, 6.783, 11.057], [5.177, 0.056, 7.035], [10.236, 8.836, 7.421], [8.065, 0.122, 8.734], [6.516, 0.145, 13.737], [1.752, 1.612, 10.646], [7.765, 0.83, 14.507], [1.141, 4.42, 7.815], [4.697, 5.555, 5.855], [5.217, 0.185, 12.765], [8.13, 2.38, 14.08], [2.021, 5.082, 5.45], [1.091, 3.98, 6.249], [2.578, 7.824, 11.313], [2.919, 4.97, 12.831], [6.965, 6.523, 6.998], [9.052, 9.945, 9.894], [4.643, 4.027, 9.454], [1.129, 6.462, 9.497], [5.476, 10.496, 8.598], [7.89, 6.838, 9.348], [4.266, 1.364, 6.636], [8.49, 2.088, 7.006], [3.159, 6.142, 5.98], [2.283, 10.496, 5.665], [5.153, 9.957, 10.053], [3.023, 3.422, 12.858], [8.977, 10.245, 14.34], [5.533, 4.342, 10.777], [9.384, 10.019, 6.625], [2.674, 8.983, 6.178], [4.204, 9.258, 6.756], [2.622, 1.268, 6.649], [8.585, 3.684, 6.662], [8.774, 4.814, 7.842], [2.877, 6.382, 7.568], [2.946, 1.283, 9.619], [6.706, 0.15, 6.429], [2.934, 7.616, 5.297], [1.292, 8.655, 7.01], [4.329, 9.301, 12.685], [8.154, 0.487, 7.156], [1.854, 2.555, 6.07], [8.131, 8.924, 10.782], [3.227, 4.806, 9.526], [7.298, 0.89, 16.087], [9.43, 4.258, 12.487], [9.471, 7.399, 7.228], [8.302, 3.952, 13.638], [7.084, 4.106, 6.071], [6.69, 6.64, 11.652], [0.791, 0.791, 11.685], [5.84, 0.31, 11.255], [4.4, 5.664, 12.734], [10.009, 3.853, 5.816], [5.543, 4.683, 8.218], [1.84, 5.348, 11.668], [0.039, 7.132, 11.925], [7.089, 7.696, 10.467], [6.847, 4.486, 13.113], [2.773, 8.875, 12.542], [2.164, 1.002, 8.208], [5.872, 5.28, 12.072], [2.068, 5.464, 8.631], [4.112, 2.456, 9.447], [3.563, 10.354, 10.147], [9.067, 4.982, 14.791], [8.352, 6.4, 7.861], [6.032, 5.204, 6.745], [10.206, 9.215, 9.002], [9.283, 3.333, 23.059], [1.778, 10.194, 22.44], [1.958, 1.726, 20.776], [2.271, 3.13, 15.453], [7.532, 3.051, 17.869], [3.662, 4.007, 17.708], [3.22, 8.594, 22.888], [10.341, 7.297, 14.893], [10.044, 1.679, 21.386], [8.625, 8.874, 19.216], [9.862, 8.678, 24.703], [5.821, 3.751, 21.786], [1.808, 1.599, 24.365], [2.989, 1.557, 22.702], [9.029, 1.632, 17.901], [4.99, 5.789, 21.633], [9.658, 6.229, 16.702], [4.037, 3.376, 22.855], [8.595, 1.415, 22.854], [0.568, 10.486, 20.709], [9.231, 8.187, 17.21], [6.719, 4.75, 23.599], [5.801, 10.419, 21.729], [4.773, 7.018, 18.961], [9.674, 7.028, 22.818], [7.121, 7.74, 24.63], [5.845, 6.614, 23.678], [6.278, 8.347, 16.773], [9.788, 10.169, 22.563], [1.413, 3.55, 22.565], [1.889, 8.645, 24.518], [6.756, 1.934, 21.953], [2.482, 8.102, 13.959], [0.535, 6.92, 24.278], [1.632, 6.809, 22.58], [7.515, 9.138, 20.984], [6.092, 7.46, 20.627], [10.361, 8.464, 20.306], [1.801, 5.025, 24.588], [3.468, 2.096, 19.335], [4.376, 1.128, 20.879], [1.895, 10.033, 19.082], [5.948, 10.255, 17.214], [9.685, 0.255, 19.278], [8.628, 5.237, 22.82], [7.514, 4.521, 20.989], [0.473, 3.368, 20.671], [2.217, 6.84, 18.923], [0.914, 6.708, 20.512], [2.932, 5.17, 22.879], [0.42, 3.382, 24.259], [5.922, 4.987, 18.584], [8.291, 8.537, 23.225], [9.804, 1.417, 24.547], [3.395, 8.598, 19.129], [10.141, 5.171, 21.16], [5.663, 4.785, 15.826], [7.288, 10.33, 23.223], [3.687, 5.274, 19.311], [9.824, 5.208, 24.6], [5.168, 9.252, 20.013], [5.305, 8.385, 22.441], [7.338, 6.876, 22.242], [2.752, 8.267, 20.997], [3.85, 6.761, 23.94], [4.216, 0.018, 23.126], [2.198, 1.8, 17.748], [7.64, 7.051, 19.422], [8.175, 4.797, 19.06], [4.525, 3.585, 20.186], [5.032, 1.622, 17.881], [0.596, 10.267, 24.153], [1.555, 3.624, 17.041], [4.264, 1.319, 13.302], [3.833, 6.842, 16.261], [0.666, 1.71, 12.998], [10.324, 3.011, 16.934], [1.199, 5.568, 16.529], [10.397, 0.336, 16.77], [7.844, 5.705, 17.132], [2.451, 1.847, 13.907], [1.756, 3.775, 19.116], [1.406, 8.558, 16.468], [3.912, 9.73, 17.445], [5.892, 6.432, 16.998], [9.435, 3.104, 19.341], [2.23, 7.056, 15.508], [1.659, 10.01, 12.259], [2.002, 0.003, 16.998], [10.028, 9.23, 15.645], [9.964, 5.832, 18.65], [7.452, 10.397, 18.45], [2.429, 5.252, 20.923], [1.921, 5.58, 14.068], [5.651, 3.43, 17.253], [2.258, 0.256, 15.073], [10.398, 5.774, 13.363]]}, "structure_after_r2SCAN": {"cell_angstrom": [10.5, 10.5, 30.0], "elements": "O O Si Si Si O O O Si O O Si O O Si O Si O Si Si O O O O O Si O Si O O O O Si O Si Si O O Si O O O O Si O O O O O O Si O O Si O O O O O O Si O Si O Si Si O O O Si Si O O O O O O O Hf O O Hf O Hf O Hf Hf O Hf O Hf Hf O O Hf O O O Hf O O O O O O Hf O O Hf O O Hf O O Hf O Hf O Hf O Hf Hf Hf O Hf O Hf O O O Hf O O O O O O O O O Hf O O Hf Nb O O O O O O O Sn O O O Sn O Nb O Sn Sn O O O O Sn O Sn", "tags": "1110001110011001101110100001111000000010001001111010111100111110101110002211112111212211122112112221222112211121111121111221221112121211221111121111111111111111111111111", "positions_angstrom": [[5.648, 8.41, 10.049], [9.795, 0.491, 10.873], [1.283, 6.679, 11.099], [5.177, 0.056, 7.035], [10.236, 8.836, 7.421], [8.065, 0.122, 8.734], [5.851, 0.563, 14.018], [1.698, 1.688, 10.577], [7.304, 1.032, 14.607], [1.141, 4.42, 7.815], [4.697, 5.555, 5.855], [4.86, 0.303, 12.717], [7.796, 2.534, 14.201], [2.021, 5.082, 5.45], [1.091, 3.98, 6.249], [2.408, 7.795, 11.431], [2.814, 5.186, 12.983], [6.965, 6.523, 6.998], [9.042, 9.952, 9.876], [4.632, 4.051, 9.458], [1.116, 6.427, 9.519], [5.476, 10.496, 8.598], [7.874, 6.84, 9.346], [4.266, 1.364, 6.636], [8.49, 2.088, 7.006], [3.159, 6.142, 5.98], [2.283, 10.496, 5.665], [5.137, 9.958, 10.056], [3.172, 3.744, 13.449], [8.358, 10.333, 14.272], [5.429, 4.448, 10.817], [9.384, 10.019, 6.625], [2.674, 8.983, 6.178], [4.204, 9.258, 6.756], [2.622, 1.268, 6.649], [8.585, 3.684, 6.662], [8.774, 4.814, 7.842], [2.877, 6.382, 7.568], [2.938, 1.317, 9.619], [6.706, 0.15, 6.429], [2.934, 7.616, 5.297], [1.292, 8.655, 7.01], [4.075, 9.375, 12.795], [8.154, 0.487, 7.156], [1.854, 2.555, 6.07], [8.128, 8.932, 10.772], [3.208, 4.795, 9.516], [7.004, 1.045, 16.233], [9.172, 4.346, 12.634], [9.471, 7.399, 7.228], [7.989, 4.092, 13.744], [7.084, 4.106, 6.071], [6.656, 6.698, 11.668], [0.701, 0.896, 11.59], [5.796, 0.202, 11.362], [4.253, 5.929, 12.711], [10.009, 3.853, 5.816], [5.543, 4.683, 8.218], [1.835, 5.26, 11.691], [-0.107, 7.018, 11.869], [7.077, 7.712, 10.457], [6.551, 4.602, 13.2], [2.528, 8.95, 12.566], [2.164, 1.002, 8.208], [5.699, 5.432, 12.093], [2.068, 5.464, 8.631], [4.131, 2.466, 9.456], [3.556, 10.386, 10.148], [8.651, 5.172, 14.88], [8.352, 6.4, 7.861], [6.032, 5.204, 6.745], [10.206, 9.215, 9.002], [8.444, 3.506, 23.019], [0.939, 10.367, 22.4], [1.167, 1.926, 20.736], [1.317, 3.256, 15.285], [6.847, 3.279, 17.827], [2.95, 4.356, 17.584], [2.381, 8.767, 22.848], [9.825, 7.507, 14.859], [9.236, 1.868, 21.311], [7.807, 9.079, 19.183], [9.023, 8.851, 24.663], [5.0, 3.905, 21.75], [0.969, 1.772, 24.325], [2.15, 1.73, 22.662], [8.434, 1.986, 17.739], [4.122, 5.962, 21.538], [9.051, 6.435, 16.704], [3.198, 3.549, 22.815], [7.756, 1.588, 22.814], [-0.252, 10.711, 20.623], [8.574, 8.414, 17.162], [5.88, 4.923, 23.559], [4.968, 10.581, 21.718], [4.028, 7.216, 18.919], [8.835, 7.201, 22.778], [6.282, 7.914, 24.59], [5.006, 6.787, 23.638], [5.616, 8.539, 16.576], [8.95, 10.342, 22.524], [0.574, 3.723, 22.525], [1.05, 8.818, 24.479], [5.926, 2.113, 21.926], [2.08, 8.353, 14.02], [-0.304, 7.093, 24.238], [0.793, 6.982, 22.54], [6.722, 9.292, 20.977], [5.293, 7.635, 20.595], [9.582, 8.708, 20.257], [0.962, 5.198, 24.548], [2.698, 2.234, 19.306], [3.582, 1.315, 20.864], [1.224, 10.347, 19.027], [5.243, 10.43, 17.059], [8.883, 0.469, 19.074], [7.789, 5.41, 22.78], [6.68, 4.692, 20.952], [-0.265, 3.589, 20.613], [1.472, 7.035, 18.882], [0.085, 6.908, 20.42], [2.093, 5.343, 22.839], [-0.419, 3.555, 24.219], [5.263, 5.192, 18.578], [7.452, 8.71, 23.185], [8.965, 1.59, 24.507], [2.608, 8.796, 19.133], [9.273, 5.35, 21.092], [5.043, 5.05, 15.818], [6.449, 10.504, 23.183], [2.913, 5.477, 19.308], [8.986, 5.381, 24.56], [4.301, 9.395, 20.096], [4.466, 8.558, 22.401], [6.493, 7.041, 22.209], [1.876, 8.441, 20.96], [3.011, 6.934, 23.9], [3.377, 0.191, 23.086], [1.578, 2.047, 17.61], [6.867, 7.249, 19.366], [7.476, 5.026, 19.083], [3.753, 3.749, 20.104], [4.328, 1.861, 17.763], [-0.243, 10.44, 24.113], [0.954, 3.864, 16.951], [3.771, 1.458, 12.661], [3.241, 7.073, 16.331], [0.551, 1.841, 12.886], [9.644, 3.383, 16.928], [0.603, 5.814, 16.471], [9.934, 0.632, 16.527], [7.234, 5.923, 17.136], [2.27, 2.046, 13.834], [1.084, 3.905, 19.06], [0.832, 8.847, 16.415], [3.294, 9.909, 17.498], [5.267, 6.661, 17.027], [8.73, 3.36, 19.293], [1.686, 7.302, 15.527], [1.438, 10.054, 12.158], [1.488, 0.253, 16.867], [9.408, 9.423, 15.656], [9.337, 6.121, 18.679], [6.397, 10.356, 18.535], [1.551, 5.402, 20.864], [1.619, 5.834, 14.059], [4.95, 3.681, 17.224], [2.441, 0.596, 15.147], [10.056, 5.923, 13.463]]}, "run_times": ["melt and quench of 2 cells with the learned potential PET-MAD, 64 runs (169 atoms): 3,264 to 5,570 s each on 4 vCPUs (AMD EPYC, Intel Xeon).", "r²SCAN relaxation, 126 runs (169 atoms): 157 to 1,310 s each on 16 vCPUs (AMD EPYC, Intel Xeon).", "HSE06 single point, 3 runs (169 atoms): 434 to 859 s each on 16 vCPUs (AMD EPYC, Intel Xeon)."]}